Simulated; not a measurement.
{"material": "amorphous La₂Si₂O₇", "nominal_atomic_percent": {"La": 18.18, "O": 63.64, "Si": 18.18}, "how_its_cells_were_made": "The learned potential PET-MAD-S 1.6 cooled 6 melts of about 99 atoms (starting temperature 3800 to 4200 K) at 85 to 92 K/ps, with its pressure corrected to DFT's, to 45% of their starting temperature, and then to 300 K in a few ps. VASP, in r²SCAN+rVV10 without spin, then relaxed each glass's atoms and volume at 0 K. Springs kept the hot anions from pairing. So fast a quench leaves more disorder than a real glass has, and the composition may really crystallise or unmix.", "cell": "Number 2 of 6. One cell's values scatter about the glass's.", "atoms_in_the_cell": {"La": 18, "O": 63, "Si": 18}, "structure": {"method": "A learned potential's quench, last relaxed in r²SCAN+rVV10 by our DFT code.", "cubic_cell_side_angstrom": 11.197, "positions_angstrom": {"La": [[1.85, 9.5, 1.85], [8.03, 2.34, 4.53], [5.99, 3.28, 1.04], [11.06, 3.77, 6.86], [0.87, 1.68, 3.9], [7.84, 6.7, 2.99], [9.03, 5.01, 10.23], [4.17, 3.68, 4.34], [1.91, 9.85, 7.1], [5.9, 10.34, 1.93], [3.49, 7.33, 4.82], [0.21, 5.58, 3.04], [1.13, 3.97, 10.45], [9.26, 0.64, 0.47], [9.4, 8.09, 7.27], [6.28, 10.6, 6.38], [4.26, 5.89, 8.16], [4.09, 0.36, 10.07]], "O": [[1.01, 8.15, 3.62], [3.96, 9.59, 5.82], [10.61, 4.28, 1.03], [9.75, 8.49, 9.91], [5.77, 7.33, 4.22], [6.27, 1.97, 6.39], [9.86, 1.55, 6.55], [1.65, 2.09, 8.48], [7.48, 8.53, 5.97], [3.98, 5.28, 5.8], [8.0, 9.75, 0.25], [8.42, 2.98, 0.72], [8.65, 1.07, 9.09], [0.66, 7.96, 8.63], [0.79, 8.61, 0.09], [4.46, 1.05, 1.4], [11.14, 6.23, 6.79], [9.15, 7.46, 1.15], [2.71, 2.69, 2.73], [2.32, 2.49, 5.96], [6.25, 3.13, 3.3], [9.84, 7.33, 4.24], [3.84, 9.48, 3.18], [2.93, 2.34, 11.14], [2.38, 7.48, 6.94], [7.36, 5.98, 5.58], [6.11, 11.13, 8.73], [11.11, 9.12, 5.86], [7.54, 9.13, 3.18], [1.82, 5.2, 1.05], [5.34, 7.43, 6.86], [8.45, 5.92, 8.0], [11.03, 6.21, 10.32], [7.56, 7.27, 10.28], [3.23, 7.32, 1.34], [8.97, 4.42, 3.04], [11.03, 0.08, 8.3], [10.43, 3.76, 9.07], [10.12, 9.94, 3.52], [5.06, 0.25, 4.33], [5.67, 5.36, 10.11], [4.18, 3.03, 7.84], [3.53, 0.54, 7.52], [1.76, 0.61, 1.72], [4.48, 4.9, 1.76], [8.09, 11.16, 4.92], [8.05, 0.31, 2.46], [8.71, 3.9, 6.22], [7.18, 5.49, 0.97], [1.83, 5.34, 8.4], [0.12, 1.44, 10.59], [2.21, 11.02, 4.64], [1.97, 10.87, 9.52], [2.65, 5.69, 3.38], [3.74, 7.54, 9.81], [6.78, 0.94, 11.05], [6.41, 2.49, 9.08], [0.3, 3.83, 4.46], [8.71, 10.35, 7.44], [5.6, 7.63, 0.61], [10.07, 2.05, 2.51], [6.34, 4.43, 7.38], [3.99, 9.63, 0.31]], "Si": [[2.95, 1.7, 1.46], [1.19, 6.66, 7.69], [6.4, 6.4, 11.07], [3.75, 10.51, 4.46], [5.82, 2.9, 7.61], [6.43, 7.35, 5.7], [0.87, 0.83, 9.34], [9.53, 0.49, 7.71], [3.12, 5.72, 1.81], [2.93, 2.01, 7.35], [0.04, 7.78, 10.18], [9.5, 3.44, 1.86], [8.49, 10.38, 3.57], [8.59, 8.31, 11.1], [10.82, 8.63, 4.33], [7.79, 5.04, 6.84], [4.08, 8.01, 0.08], [7.05, 1.01, 9.46]]}}, "density": {"method": "The volume that VASP's r²SCAN+rVV10 gave after the learned potential's quench.", "known_error": "It was 4% from the measured density (root mean square) in 45 oxide glasses and dense films.", "g_per_cm3": 4.75}, "thermal_conductivity": {"method": "Calculated by the harmonic theory of Allen and Feldman, in r²SCAN+rVV10 without spin, by our plane-wave PAW DFT code. That relaxed the cell's atoms again at its volume, to 0.003 eV/Å, and found its force constants by perturbation theory, at 500 eV and Γ. They were interpolated to 4×4×4 wavevectors, with the long-ranged forces of the Born charges. A mode's diffusivity sums its couplings to the others by the heat flux, and we gave that sum's delta function a Gaussian's standard deviation of 1.1 meV, which is four spacings of the lower half of the modes. The modes have Bose–Einstein statistics, and the structure is frozen at every temperature. Anharmonicity, the long free paths of sound waves, any electrons' heat and a film's interfaces are left out.", "known_error": "It usually reads low, and it failed its check on films. For about 55 bulk oxide glasses at room temperature, it gave a median 0.8 of the measured value, and 0.65 to 1.1 for eight in ten. About a quarter of those were measured as diffusivities, which we multiplied by our own heat capacities. For 19 oxide and nitride films the median was 0.8 too, but that range was 0.5 to 1.6, and it predicted the changes between one laboratory's films no better than assuming none. In–Zn and In–Ga–Zn oxides read 0.45 to 0.75, and no oxide of Hf or Zr could be checked. Other temperatures are nearly unchecked, and the cold values can be much lower still, as Si₃N₄'s was at 100 K.", "cautions": ["Some of these results are doubtful; see the notes after them."], "at_300_k_w_per_m_k": 0.649, "along_x_y_and_z_at_300_k_w_per_m_k": [0.737, 0.603, 0.607], "by_temperature_w_per_m_k": {"100 K": 0.369, "150 K": 0.481, "200 K": 0.557, "250 K": 0.61, "300 K": 0.649, "400 K": 0.701, "500 K": 0.732, "600 K": 0.752}, "notes_on_the_results": {"cautions": ["In this cell, some interpolated modes away from Γ are imaginary, and are left out."]}}, "dielectric_response": {"method": "Perturbation theory in r²SCAN+rVV10 by our DFT code, on a shifted 2×2×2 mesh, with the ions' part from the harmonic modes at Γ. One soft mode can dominate that part in a cell.", "known_error": "These weren't themselves checked against measurements. In 356 oxide cells both constants were a median 2% above those of a method in VASP, whose static constant erred by about 25% against measured oxides. That one was 1.6 to 1.8 times too high for five of nine films with much La or Zr, and only 0.4 to 0.6 of the four highest measured constants, those of Nb₂O₅, SrTa₂O₆, LaLuO₃ and a bismuth borate.", "electronic_dielectric_constant": 3.34, "static_dielectric_constant": 14.7, "mean_born_charges_e": {"La": 4.07, "O": -2.07, "Si": 3.16}}, "run_times": ["r²SCAN+rVV10 relaxation, perturbation theory with a field and Allen–Feldman sums in our DFT code (99 atoms): 500 s on 16 vCPUs (AMD EPYC)."]}